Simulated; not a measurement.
{"formula": "La2AuO4", "space_group": "I4/mmm", "property": "orbital make-up of the electronic states", "method": {"name": "r²SCAN, with Löwdin's projections of the states", "program": "our DFT code", "known_error": "In our tests on 61 crystals, our DFT code and VASP agreed within 0.05 eV on a centre and 1 point on a share nine times in ten, but another choice of orbitals often changes a share by 10 to 60% of itself, and typically moves a centre by 0.1 eV, or by 0.3 for an early metal's d and 0.7 for a metal's p."}, "notes": ["Our DFT code projects the states on free atoms' orbitals, made orthogonal by Löwdin's method, and our own script averages over energy, so counts and shares are approximate.", "A shell's centre is the mean energy of the middle 80% of its filled states, over all its element's atoms, and its marks are the means around their 10% and 90% points. Its count includes its share of the bonds, so a formally empty shell has one too.", "What a shell has below the lowest energy that is counted, as in the 2s bands of N, O and F, is left out, so its count can be short.", "Energies are from the Fermi level, and states are counted down to −12 eV. A shell may have gaps between its marks, so its centre is a mean and needn't be a level. Weight in a distant band can pull a mark far out, and the centre too.", "Densities of states are of both spins, and are converged to about 5%, except beside narrow peaks and in dips. Those at the Fermi level are averaged over about 0.1 eV, so beside a steep edge they take in its tail.", "The rest of the states lies in shells that aren't named, such as most elements' outer s, or in no orbital, as between the atoms. Most metals' empty p shells aren't projected on, so their neighbours' counts and shares take in part of that weight.", "The d shell of La is wide enough to take in part of the neighbours' states, so its weight in the filled states and at the Fermi level can be too high.", "The f shell of La is empty in the free atom, so its count is mixed in from other states, and its weight in the filled states and at the Fermi level depends much on the projection.", "These states are calculated without spin–orbit coupling, which would split Au 5d."], "structure": {"cell": {"a": 4.173, "c": 12.402}, "sites": [["La", "4e", 0, 0, 0.3476], ["Au", "2a", 0, 0, 0], ["O", "4c", 0, 0.5, 0], ["O", "4d", 0, 0.5, 0.25]], "relaxed_in": "r²SCAN", "starting_structure": "a calculated one from the Alexandria database"}, "values": {"filled_shells": {"La 5d": {"electrons_per_atom": 1.2, "centre_eV": -3.5, "lower_mark_eV": -5.4, "upper_mark_eV": -2.3}, "La 4f": {"electrons_per_atom": 0.2, "centre_eV": -2.59, "lower_mark_eV": -3.9, "upper_mark_eV": -1.7}, "Au 5d": {"electrons_per_atom": 9.1, "centre_eV": -4.4, "lower_mark_eV": -6.7, "upper_mark_eV": -1.6}, "O 2p": {"electrons_per_atom": 4.8, "centre_eV": -3.21, "lower_mark_eV": -6.1, "upper_mark_eV": -1.7}}, "states_at_the_fermi_level_per_eV_per_atom": 0.06, "mean_states_per_eV_per_atom_in_ranges_from_the_fermi_level": {"−1.5 to 0 eV": 0.19, "−0.3 to 0 eV": 0.065, "0 to 0.3 eV": 0.058, "0 to 1.5 eV": 0.052}, "shares_at_the_fermi_level_percent": {"Au 5d": 45, "O 2p": 36, "La 5d": 1, "La 4f": 1, "the rest": 17}, "states_at_the_fermi_level_per_eV_per_atom_of_its_element": {"La 5d": 0.002, "La 4f": 0.001, "Au 5d": 0.19, "O 2p": 0.038}}, "ground_state": {"method": "r²SCAN", "program": "our DFT code", "energy_above_hull_meV_per_atom": 93, "magnetic_order": "none"}, "notes_on_the_results": {"notes": ["Within 1.5 eV of the Fermi level the density of states, per eV and atom and averaged over about 0.1 eV, is highest (0.99) at the lower end of that range. Within 1.5 eV of the Fermi level it is lowest (0.046) at +1.20 eV."]}, "run_times": {"this_property": ["Our DFT code, r²SCAN single point with density of states (7 atoms, 9×9×9 k-mesh, 17×17×17 k-mesh for the density of states): 12 s on 16 vCPUs (Intel Xeon)."]}}